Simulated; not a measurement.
{"formula": "Tb", "space_group": "P6_3/mmc", "property": "the elastic constants, and the bulk, shear and Young's moduli, in a hybrid", "method": {"name": "small strains in a hybrid, starting from the crystal as relaxed in B3LYP", "program": "dft", "run_in": "B3LYP", "as_run": ["There are no reliable elastic constants in B3LYP. The change in r²SCAN's energies between the two k-meshes doesn't fit a stress that is linear in the strain, so it can't correct for the coarse k-mesh."], "in_general": "The crystal is strained slightly along each independent direction, in the hybrid that relaxed it and its own magnetic order. Each cell's atoms are relaxed on a coarse k-mesh, and r²SCAN's change of stress on a fine one corrects for that, except in a magnetic or correlated insulator, or where a strain nearly closes r²SCAN's gap. The moduli are Hill's means at 0 K. The DFT code relaxes the crystal and each strained cell's atoms, and gives the stresses. Our own scripts combine them and fit the constants.", "caveats": ["Our PAW files hold the 4f electrons of Tb in the core, as those of a trivalent ion, so its 4f moments and levels are left out unless a method treats that shell by name."]}, "caution": "Some of these results are doubtful; see the notes after them.", "structure": {"cell": {"a": 3.672, "c": 5.826}, "sites": [["Tb", "2c", "1/3", "2/3", 0.25]], "relaxed_in": "B3LYP", "starting_structure": "a measured one from the Crystallography Open Database"}, "values": {"bulk_modulus_in_GPa": null, "shear_modulus_in_GPa": null, "Young's_modulus_in_GPa": null}, "notes_on_the_results": {"notes": ["There are no reliable elastic constants in B3LYP. The change in r²SCAN's energies between the two k-meshes doesn't fit a stress that is linear in the strain, so it can't correct for the coarse k-mesh.", "A linear fit to the stresses all the same gives, in GPa, C₁₁ = 79.7, C₁₂ = 27.9, C₁₃ = 16.4, C₃₃ = 87.6, C₄₄ = 27.2 (atoms relaxed under strains of about 2%, x along a and y in the plane of a and b). Hill's mean of those gives a bulk modulus of 40.9 GPa and a shear modulus of 28.3 GPa. These numbers may be far off, and don't count as results."]}, "run_times": {"this_calculation": ["r²SCAN relaxation in a fixed cell for the elastic constants, 5 runs (2 atoms, 6,776 k-points, spin-polarised): from 17 s (1 step) to 3.2 min (3 steps) on 16 vCPUs, summing to 6.8 min.", "B3LYP relaxation in a fixed cell for the elastic constants, 5 runs (2 atoms, 847 k-points, spin-polarised): from 2.5 min (1 step) to 11 min (2 steps) on 16 vCPUs, summing to 28 min.", "r²SCAN single point for the elastic constants, 19 runs (2 atoms, spin-polarised): from 11 s (1,176 k-points) to 42 s (6,776 k-points) on 4 vCPUs (AMD EPYC), summing to 7.3 min.", "r²SCAN single point for the elastic constants, 2 runs (2 atoms, 6,776 k-points, spin-polarised): 44 s to 2.3 min each on 16 vCPUs.", "B3LYP single point for the elastic constants, 4 runs (2 atoms, 1,176 k-points, spin-polarised): 7.4 to 12 min each on 16 vCPUs, summing to 37 min.", "B3LYP single point for the elastic constants, unfinished (2 atoms, 1,176 k-points, spin-polarised): 5.0 h on 16 vCPUs (Intel Xeon).", "Together these used 100 vCPU-hours."]}}